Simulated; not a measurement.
{"formula": "TiNb6Mo2", "space_group": "C2/m", "property": "orbital make-up of the electronic states", "method": {"name": "r²SCAN, with Löwdin's projections of the states", "program": "our DFT code", "known_error": "In our tests on 61 crystals, our DFT code and VASP agreed within 0.05 eV on a centre and 1 point on a share nine times in ten, but another choice of orbitals often changes a share by 10 to 60% of itself, and typically moves a centre by 0.1 eV, or by 0.3 for an early metal's d and 0.7 for a metal's p."}, "notes": ["Our DFT code projects the states on free atoms' orbitals, made orthogonal by Löwdin's method, and our own script averages over energy, so counts and shares are approximate.", "A shell's centre is the mean energy of the middle 80% of its filled states, over all its element's atoms, and its marks are the means around their 10% and 90% points. Its count includes its share of the bonds, so a formally empty shell has one too.", "Energies are from the Fermi level, and states are counted down to −17 eV. A shell may have gaps between its marks, so its centre is a mean and needn't be a level. Weight in a distant band can pull a mark far out, and the centre too.", "Densities of states are of both spins, and are converged to about 5%, except beside narrow peaks and in dips. Those at the Fermi level are averaged over about 0.1 eV, so beside a steep edge they take in its tail.", "The rest of the states lies in shells that aren't named, such as most elements' outer s, or in no orbital, as between the atoms. Most metals' empty p shells aren't projected on, so their neighbours' counts and shares take in part of that weight."], "structure": {"cell": {"a": 10.359, "b": 3.245, "c": 9.846, "beta": 109.82}, "sites": [["Ti", "2a", 0, 0, 0], ["Nb", "4i", 0.0045, 0, 0.3267], ["Nb", "4i", 0.3239, 0, 0.113], ["Nb", "4i", 0.331, 0, 0.4374], ["Mo", "4i", 0.3355, 0, 0.7773]], "relaxed_in": "r²SCAN", "starting_structure": "a calculated one from the Alexandria database"}, "values": {"filled_shells": {"Ti 3d": {"electrons_per_atom": 2.7, "centre_eV": -1.32, "lower_mark_eV": -3.0, "upper_mark_eV": -0.2}, "Nb 4d": {"electrons_per_atom": 4.2, "centre_eV": -1.81, "lower_mark_eV": -3.5, "upper_mark_eV": -0.4}, "Mo 4d": {"electrons_per_atom": 5.3, "centre_eV": -1.84, "lower_mark_eV": -3.4, "upper_mark_eV": -0.5}}, "states_at_the_fermi_level_per_eV_per_atom": 1.13, "mean_states_per_eV_per_atom_in_ranges_from_the_fermi_level": {"−1.5 to 0 eV": 1.36, "−0.3 to 0 eV": 1.26, "0 to 0.3 eV": 0.95, "0 to 1.5 eV": 0.62}, "shares_at_the_fermi_level_percent": {"Nb 4d": 59, "Mo 4d": 16, "Ti 3d": 11, "the rest": 14}, "states_at_the_fermi_level_per_eV_per_atom_of_its_element": {"Ti 3d": 1.09, "Nb 4d": 1.0, "Mo 4d": 0.81}}, "ground_state": {"method": "r²SCAN", "program": "our DFT code", "energy_above_hull_meV_per_atom": 12, "magnetic_order": "none"}, "notes_on_the_results": {"notes": ["Within 1.5 eV of the Fermi level the density of states, per eV and atom and averaged over about 0.1 eV, is highest (1.54) at −0.45 eV. It stays above half of that from −2.08 to +0.33 eV, which reaches beyond those 1.5 eV. Within 1.5 eV of the Fermi level it is lowest (0.45) at +0.75 eV."]}, "run_times": {"this_property": ["Our DFT code, r²SCAN single point with density of states (9 atoms, 12×12×12 k-mesh, 22×22×22 k-mesh for the density of states): 3.7 min on 16 vCPUs (AMD EPYC)."]}}